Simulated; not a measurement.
{"formula": "Ba5Sr7Ca", "space_group": "C2/m", "property": "a calculation that gave no result", "of": {"calculation": "the analysis of the Fermi level", "settings": {"has_empty_d": true}}, "method": {"name": "the analysis of the Fermi level, for the crystal as relaxed in r²SCAN", "program": "dft"}, "caution": "The crystal's structure or ground state is in some doubt; see the notes after the results.", "structure": {"cell": {"a": 29.067, "b": 4.268, "c": 27.548, "beta": 114.69}, "sites": [["Ba", "2a", 0, 0, 0], ["Ba", "2c", 0, 0, 0.5], ["Ba", "4i", 0.2288, 0, 0.4196], ["Ba", "4i", 0.2641, 0, 0.0756], ["Ba", "4i", 0.4578, 0, 0.3418], ["Ba", "4i", 0.4715, 0, 0.8447], ["Sr", "4i", 0.0747, 0, 0.3057], ["Sr", "4i", 0.0936, 0, 0.8159], ["Sr", "4i", 0.1475, 0, 0.127], ["Sr", "4i", 0.1567, 0, 0.6137], ["Sr", "4i", 0.2986, 0, 0.2392], ["Sr", "4i", 0.3804, 0, 0.0274], ["Sr", "4i", 0.3868, 0, 0.5414], ["Ca", "4i", 0.3117, 0, 0.7281]], "relaxed_in": "r²SCAN", "starting_structure": "a calculated one from the Alexandria database"}, "ground_state": {"method": "r²SCAN", "program": "dft", "energy_above_hull_meV_per_atom": 26, "magnetic_order": "antiferromagnetic"}, "notes_on_the_results": {"notes": ["The DFT code has no result, since this run didn't finish.", "The remaining notes are on the crystal's structure and ground state.", "DFT often gives a metal weak moments that the real one lacks, so this one's may not be real."]}, "run_times": {"this_calculation": ["r²SCAN single point with density of states, with its SCF unconverged, 2 runs (52 atoms, 72 k-points, 135-point k-mesh for the density of states, spin-polarised): 1.7 to 2.7 h each on 32 vCPUs (Intel Xeon).", "r²SCAN single point with density of states, out of memory (52 atoms, 72 k-points, 135-point k-mesh for the density of states, spin-polarised): 4 s on 32 vCPUs (Intel Xeon).", "Together these used 140 vCPU-hours."]}}